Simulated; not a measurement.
{"formula": "V2O5", "space_group": "P2_1/c", "property": "large polarons", "method": {"name": "r²SCAN+rVV10, by Fröhlich's model and Feynman's solution of it, from the band masses, the Born charges and the vibrations at Γ, with the response to a field in r²SCAN", "program": "dft", "known_error": "In our tests on six simple semiconductors and halides, the electrons' coupling lay within 20% of the value that follows from measurements in five (listed by Devreese, arXiv:cond-mat/0004497) and was half of it in CuCl (whose measured phonon we took from memory), and holes, edges of d or f bands and compounds of Pb, Bi or Po weren't tested."}, "notes": ["Masses are in electron masses, at the polar phonons' energy from each band edge, and α is the Fröhlich coupling. The model leaves out short-range forces, which can trap a carrier whatever its α.", "Here k is in the reciprocal vectors of the cell that is given.", "The remaining notes are on the crystal's structure and ground state.", "In our tests on thirteen oxides of pentavalent V, the gap in r²SCAN was from 13% narrower than the measured one to 30% wider, and more often wider."], "caution": "The crystal's structure or ground state is in some doubt; see the notes after the results.", "values": {"electron_frohlich_coupling": 2.18, "electron_polaron_binding_meV": 188, "electron_polaron_mass_m_e": 2.5, "hole_frohlich_coupling": null, "hole_polaron_binding_meV": null, "hole_polaron_mass_m_e": null, "mean_longitudinal_polar_phonon_meV": 85}, "structure": {"cell": {"a": 9.756, "b": 5.182, "c": 7.327, "beta": 112.77}, "sites": [["V", "4e", 0.1111, 0.041, 0.2915], ["V", "4e", 0.3798, 0.7073, 0.2112], ["O", "4e", 0.0444, 0.1425, 0.7226], ["O", "4e", 0.1828, 0.5704, 0.6378], ["O", "4e", 0.2398, 0.479, 1.0226], ["O", "4e", 0.3621, -0.1183, 0.9107], ["O", "4e", 0.4727, 0.479, 0.7888]], "relaxed_in": "r²SCAN+rVV10", "starting_structure": "a calculated one from the Materials Project"}, "ground_state": {"method": "r²SCAN+rVV10", "program": "dft", "energy_above_hull_meV_per_atom": 39, "magnetic_order": "none"}, "notes_on_the_results": {"notes": ["ε∞ is 5.44 and ε₀ is 17.3, and 1/ε∞ − 1/ε₀, as a mean over directions, is 0.125. The longitudinal polar modes that screen most lie between 36 and 126 meV. One mean stands for them only roughly.", "Electrons, at the zone-boundary point k = (0.5, 0, 0): the conductivity mass is 1.5, and α uses ⟨√m⟩² = 1.7. Summed over the polar modes, α is 2.18, and with a mean phonon of 84 meV the length √(ħ/2mω) is 5.1 Å. That is only a few atomic spacings, so the model's values are rough, and the carrier may well trap itself and hop. The polaron is bound by 188 meV, and its mass is 2.5. With the band's anisotropy, the coupling is taken to add to the polaron's mass as α = 2.48 would in a round band. By direction and band, the masses run from about 1.1 to 5.6 or more, so one mass stands for them only roughly.", "Holes, at the zone-boundary point k = (0.5, 0.5, −0.5): the conductivity mass is 5.2, and α uses ⟨√m⟩² = 6.7, over 2 bands. Summed over the polar modes, α is 4.22, and with a mean phonon of 87 meV the length √(ħ/2mω) is 2.6 Å. The polaron is bound by 388 meV, and its mass is 23. With the band's anisotropy, the coupling is taken to add to the polaron's mass as α = 5.21 would in a round band. The bands' mixing, which is left out, would make the polaron heavier. By direction and band, the masses run from about 2.7 to 24 or more, so one mass stands for them only roughly. The polaron's binding and mass are unsure, and α is rough, since the length is too short for a model that treats the crystal as a continuum. None of these numbers for the holes counts as a value, since in r²SCAN+rVV10 another valley at a point near k = (0.05, 0, −0.32), or a flat stretch of the band, lies within 0.05 eV of their edge, and the model leaves that out.", "The remaining notes are on the crystal's structure and ground state.", "The crystal's relaxation moved far from the starting structure.", "The crystal's strongest bonds, judged by their lengths, formed layers before its relaxation, and now form a three-dimensional network.", "The crystal lies 39 meV per atom above another structure of this formula, one from our own calculations in space group P4/n.", "Another structure of this formula, a measured one (COD 2020756) in space group Pmmn, lies 26 meV per atom below the crystal."]}, "run_times": {"this_property": ["r²SCAN+rVV10 finite-difference Γ-point phonons with their ground state (28 atoms, 50 k-points): 8.4 min on 16 vCPUs (Intel Xeon).", "r²SCAN DFPT permittivity and Born charges with their ground state (28 atoms, 50 k-points, further k-points of its own for the field's response): 46 s on 16 vCPUs (Intel Xeon).", "r²SCAN+rVV10 single point with band energies, 4 runs (28 atoms, 36 k-points): from 10 s (bands at 20 k-points) to 26 s (bands at 105 k-points) on 16 vCPUs (Intel Xeon), summing to 74 s.", "Together these used 2.8 vCPU-hours."]}}